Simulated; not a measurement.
{"title": "Rh dissolved in NiAl", "series": ["Guests in NiAl, on the Al site", "Guests in NiAl, on the Ni site", "Rh in intermetallic compounds, on a host atom's site"], "method": "Plane-wave PAW DFT in our DFT code, in a neutral periodic cell of the ideal crystal, of fixed size, at 0 K, with no zero-point energy or spin–orbit coupling. The learned potential PET-OMat-S 1.0 proposed starting structures, and gives none of the values. r²SCAN relaxed them with quicker settings: a 2×2×2 k-mesh, a smearing of 0.2 eV, coarser grids, larger cores for a host's late metals, and plane waves that fade out around 390 eV. r²SCAN's energies are single points at those structures, on a 6×6×6 mesh (interpolated from a coarser one) with that cutoff at 510 eV and a search for lower electronic and magnetic states, and are extrapolated from a smearing of 0.1 eV to none. PBEsol, RPBE and optB86b-vdW gave single points on the coarse mesh, with spin only where r²SCAN has moments and with those structures stretched to each one's own lattice, and take r²SCAN's correction for the mesh.", "definitions": "A solution energy is that of putting one guest atom in the crystal, and is positive where that costs energy. The guest comes from face-centred cubic Rh. A removed host atom goes to a reservoir at either of two limits. Each is where the host meets that pure element (face-centred cubic Ni; face-centred cubic Al) or, if that comes first, where the other element's vacancies cost nothing. Each method has its own limits, which are named as in r²SCAN. These are outer bounds, which ignore antisites, the host's other compounds and any that the guest would form. A relaxation volume is by how much the defect would swell a free crystal, from the cell's pressure. The strain energy is roughly what that swelling would take off the solution energy, and hasn't been taken off. A route's highest saddle includes the making of any vacancy, and so is its activation energy in equilibrium, along its easiest direction. Routes and sites that aren't listed aren't compared, and may be lower.", "known_errors": "These solution energies haven't been checked against measurements. In compounds, activation energies were on average 51% off the measured ones, and 9 of 10 were too high. That misses our mark for the values. In tests, a final mesh 1.6 times as dense moved 9 solution energies by 0.03 eV on average (0.9% of their size, and 0.06 eV at most). Cells of twice the size moved 15 solution energies by 0.05 eV on average (1.4% of their size, and 0.19 eV at most). VASP in our DFT code's place moved 9 solution energies by 0.01 eV on average (0.3% of their size, and 0.03 eV at most).", "doubts": ["Some of these results are doubtful; see the notes after them."], "host": {"name": "NiAl", "structure": "CsCl type", "space_group": "Pm-3m (221)", "r²SCAN lattice constants, Å": [2.864, 2.864, 2.864], "r²SCAN bulk modulus, GPa": 176, "supercell": "108 sites, at least 12.15 Å from their images", "formation energy, eV per atom": {"r²SCAN": -0.67, "PBEsol": -0.67, "RPBE": -0.64, "optB86b-vdW": -0.66}, "r²SCAN mean Bader charges, e": {"Ni": -1.94, "Al": 1.94}, "r²SCAN chemical potentials, in eV from the pure elements'": {"Ni-rich": {"Ni": 0.0, "Al": -1.35}, "Al-rich (where Ni vacancies cost nothing)": {"Ni": -1.06, "Al": -0.29}}}, "sites": {"on the Ni site": {"solution energy, eV": {"against pure Ni": {"r²SCAN": -0.71, "PBEsol": -0.57, "RPBE": -0.63, "optB86b-vdW": -0.58}, "Ni-rich": {"r²SCAN": -0.71, "PBEsol": -0.57, "RPBE": -0.63, "optB86b-vdW": -0.58}, "Al-rich (where Ni vacancies cost nothing)": {"r²SCAN": -1.77, "PBEsol": -1.69, "RPBE": -1.67, "optB86b-vdW": -1.64}}, "agreement": "r²SCAN, PBEsol, RPBE and optB86b-vdW put its value against pure Ni from -0.71 to -0.57 eV, a spread of 20% of r²SCAN's value.", "in r²SCAN": {"guest's nearest atoms' distances, Å": {"Al": [2.52, 2.52, 2.52, 2.52, 2.52, 2.52, 2.52, 2.52], "Ni": [2.86, 2.86, 2.86, 2.86, 2.86, 2.86]}, "guest's Bader charge, e": -2.85, "guest's Bader volume, Å³": 23.4, "guest's moment, μB": 0.0, "relaxation volume, Å³": 3.8, "those distances in the perfect crystal, Å": {"Al": [2.48, 2.48, 2.48, 2.48, 2.48, 2.48, 2.48, 2.48], "Ni": [2.86, 2.86, 2.86, 2.86, 2.86, 2.86]}, "guest's distance from the site, Å": 0.0, "largest move of a host atom, Å": 0.04, "strain energy of the fixed cell, eV": 0.01, "atoms around the guest (x y z from it, Å)": "Al 1.46 1.46 1.46; Al -1.46 -1.46 -1.46; Al -1.46 -1.46 1.46; Al -1.46 1.46 1.46; Al 1.46 -1.46 1.46; Al 1.46 -1.46 -1.46; Al -1.46 1.46 -1.46; Al 1.46 1.46 -1.46; Ni 0.00 0.00 -2.86; Ni -2.86 0.00 0.00; Ni 2.86 0.00 0.00; Ni 0.00 0.00 2.86; Ni 0.00 2.86 0.00; Ni 0.00 -2.86 0.00"}}, "on the Al site": {"solution energy, eV": {"against pure Al": {"r²SCAN": 1.28, "PBEsol": 1.22, "RPBE": 1.12, "optB86b-vdW": 1.17}, "Ni-rich": {"r²SCAN": -0.06, "PBEsol": -0.12, "RPBE": -0.16, "optB86b-vdW": -0.14}, "Al-rich (where Ni vacancies cost nothing)": {"r²SCAN": 1.0, "PBEsol": 0.99, "RPBE": 0.88, "optB86b-vdW": 0.92}}, "agreement": "r²SCAN, PBEsol, RPBE and optB86b-vdW put its value against pure Al from 1.12 to 1.28 eV, a spread of 12% of r²SCAN's value.", "in r²SCAN": {"guest's nearest atoms' distances, Å": {"Ni": [2.58, 2.58, 2.59, 2.59, 2.59, 2.59, 2.59, 2.59], "Al": [2.77, 2.77, 2.77, 2.77, 2.77, 2.77]}, "guest's Bader charge, e": -1.0, "guest's Bader volume, Å³": 17.3, "guest's moment, μB": 0.0, "relaxation volume, Å³": 1.4, "those distances in the perfect crystal, Å": {"Ni": [2.48, 2.48, 2.48, 2.48, 2.48, 2.48, 2.48, 2.48], "Al": [2.86, 2.86, 2.86, 2.86, 2.86, 2.86]}, "guest's distance from the site, Å": 0.0, "largest move of a host atom, Å": 0.11, "strain energy of the fixed cell, eV": 0.0, "atoms around the guest (x y z from it, Å)": "Ni 1.49 1.49 1.49; Ni -1.49 -1.49 -1.49; Ni -1.49 -1.49 1.49; Ni 1.49 -1.49 -1.49; Ni 1.49 -1.49 1.49; Ni -1.49 1.49 1.49; Ni 1.50 1.49 -1.49; Ni -1.50 1.49 -1.49; Al 0.00 0.00 -2.77; Al 0.00 0.00 2.77; Al 0.00 2.77 0.00; Al 0.00 -2.77 0.00; Al -2.77 0.00 0.00; Al 2.77 0.00 0.00"}}}, "compared": {"Ni-rich": {"lowest of these sites": {"r²SCAN": "Ni site", "PBEsol": "Ni site", "RPBE": "Ni site", "optB86b-vdW": "Ni site"}, "each route's highest saddle over the guest on its lowest site, eV": {"by Ni vacancies": {"r²SCAN": 4.21, "PBEsol": 4.17, "RPBE": 3.82, "optB86b-vdW": 3.97}, "by Al vacancies": {"r²SCAN": 3.64, "PBEsol": 3.27, "RPBE": 2.95, "optB86b-vdW": 3.02}}, "lowest of these routes": {"r²SCAN": "by Al vacancies", "PBEsol": "by Al vacancies", "RPBE": "by Al vacancies", "optB86b-vdW": "by Al vacancies"}}, "Al-rich (where Ni vacancies cost nothing)": {"lowest of these sites": {"r²SCAN": "Ni site", "PBEsol": "Ni site", "RPBE": "Ni site", "optB86b-vdW": "Ni site"}, "each route's highest saddle over the guest on its lowest site, or in a pair with a vacancy where that lies lower, eV": {"by Ni vacancies": {"r²SCAN": 3.18, "PBEsol": 3.08, "RPBE": 2.81, "optB86b-vdW": 2.93}, "by Al vacancies": {"r²SCAN": 6.84, "PBEsol": 6.66, "RPBE": 6.09, "optB86b-vdW": 6.23}}, "such a pair's depth under the lowest site, with its vacancy paid for and with no clusters, eV": {"on Ni sites": {"r²SCAN": 0.03, "PBEsol": 0.03, "RPBE": 0.02, "optB86b-vdW": 0.03}}, "lowest of these routes": {"r²SCAN": "by Ni vacancies", "PBEsol": "by Ni vacancies", "RPBE": "by Ni vacancies", "optB86b-vdW": "by Ni vacancies"}}}, "notes_on_the_results": {"doubts": ["The route by Al vacancies has doubts, which its own record lists."]}, "run_times": ["r²SCAN relaxation of the perfect supercell, in our DFT code (108 atoms): 32 s on 16 vCPUs (AMD EPYC).", "r²SCAN single points at the full cutoff, on the fine mesh with a search for lower electronic states, and on the coarse mesh, in our DFT code, 3 runs (108 atoms): 1,017 to 4,520 s each on 16 vCPUs (AMD EPYC, Intel Xeon).", "single points in PBEsol, RPBE, optB86b-vdW, in our DFT code, 3 runs (108 atoms): 93 to 443 s each on 8 vCPUs (AMD EPYC, Intel Xeon).", "relaxations of a reference crystal or molecule in each functional, in our DFT code, 8 runs (1 to 2 atoms): 6 to 23 s each on 8 vCPUs (AMD EPYC, Intel Xeon).", "a search for single sites' forms with the learned potential PET-OMat-S 1.0, which only proposes structures, 2 runs (108 atoms): 54 to 89 s each on 4 vCPUs (AMD EPYC).", "r²SCAN relaxations of one site, in our DFT code, 2 runs (108 atoms): 68 to 70 s each on 8 vCPUs (AMD EPYC)."]}